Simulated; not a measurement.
{"defect": "Cl in place of O", "place": "2.1 Å from the electrode's outer plane at interface 1", "stack": "monoclinic HfO₂(010) between Pt(111) electrodes", "series": ["Cl in place of O, in a stack of monoclinic HfO₂(010) between Pt(111) electrodes, by its depth", "Impurities in place of O at interface 1, in a stack of monoclinic HfO₂(010) between Pt(111) electrodes, by the element", "Cl in place of O at the interface, for monoclinic HfO₂ between electrodes, by the electrode"], "model": "The clean cell has 248 atoms and an area of 107 Å², with sides of 11.0 and 10.2 Å. It repeats the electrode and the oxide with no vacuum, so it's a shorted capacitor with two interfaces, whose outer planes of metal are 21.2 Å apart. The electrode is 5 atomic planes of fcc Pt(111). It's strained by +2.0% and −2.7% in the plane, to fit the oxide, which has r²SCAN's lattice. The oxide has its exact formula, with no further oxygen for the electrode. From interface 1 to 2, its planes of 8 cations have 8, 16, 16, 16, 16, 16, 16 and 8 O atoms before, between and after them. The learned potential PET-MAD annealed its faces from 2200 K, with springs that kept the electrode whole and the layers from mixing. r²SCAN took the lowest of 3 such stacks, tried 28 local disturbances on it (none of the last round lowered it by over 0.06 eV), and relaxed its atoms and period. It is one model, and a real interface has many structures.", "method": "Plane-wave PAW DFT, with waves that fade out about a cutoff of 510 eV and end at 561, a shifted 2×2×1 k-mesh and 0.2 eV of Gaussian smearing, extrapolated to none. The meta-GGA r²SCAN relaxed all the atoms. The screened hybrid HSE06, the meta-GGA LAK and the GGA PBEsol are single points on its structures. Each functional's last run had a search for lower electronic states, and a free spin unless a note says otherwise. A hybrid gives the oxide the widest gap of these, and is the least suited to the metal. The learned potential PET-MAD relaxed 15 starts at this site. r²SCAN relaxed 3 of the resulting forms. Before r²SCAN's lowest form was chosen, another learned potential relaxed 64 distortions of the best so far, which gave no new form to try. The lattice is the clean stack's. Every formation energy includes r²SCAN's step to a 4×4×1 mesh, which is +0.02 eV. The oxide's band edges are its bulk's in the same functional, lined up by the potential at its inner atoms. The cell is neutral, so any charge on the defect comes from the electrodes, whose Fermi level sets it. Every value is for this cell's 9.4 × 10¹³ defects per cm², with no correction to a lone defect. Inside the oxide that density favours smaller charges, lowers a positive defect's levels and raises a negative one's. No value has vibrations or temperature.", "known_errors": "Against 10 measured barriers for electrons, in stacks with stoichiometric interfaces, HSE06 was 1.34 eV off on average (42% of their size), mostly too low. That failed our check, as it did no better between like cases than predicting no change. Against 8 measured barriers for electrons, in stacks with oxidised interfaces, HSE06 was 0.80 eV off on average (25% of their size), mostly too low. That failed our check, as it did no better between like cases than predicting no change. A defect's shift of the barrier had the measured sign in 9 of 9 cases in HSE06, as a median over sites, though 7 of those medians were under 0.1 eV. No formation energy or size of a shift was checked. Where this model's barriers differ from a real gate's, a defect inside the oxide can take another charge there, and its energy differs by about its charge times that. In r²SCAN, doubling the cell's area (at one k-point) lowered the formation energies of charged defects inside the oxide by 0.07 to 0.21 eV in HfO₂ (four cases, averaging 3.5% of their mean size) and by 0.4 to 0.5 eV in SiO₂ (three, 23%). It moved two in amorphous Al₂O₃ by −0.1 and +0.7 eV, the second of which had rebuilt the small cell's glass, and two at an interface by up to 0.06 eV. A harder search, from other random starts, agreed within 0.02 eV in 22 of 23 sampled cases, and lowered one O vacancy in a glass by 1.4 eV (23%). Both used only PET-MAD. Further starts from another learned potential lowered 5 of 50 cases by over 0.1 eV, by a median of 0.4 eV (19%) and up to 4.8, and the method says whether this case had those. No search annealed, so a lower form can still be missed, above all in a glass.", "notes": ["With a free spin HSE06 makes a false magnet of this electrode (0.34 μB on its average atom), so its values here have no spin.", "With a free spin LAK makes a false magnet of this electrode (0.29 μB on its average atom), so its values here have no spin."], "conventions": "A formation energy exchanges atoms with Cl₂ molecules and O₂ molecules. Edges and peaks count from the Fermi level, and the near atoms' places from the defect, with z rising through the oxide from interface 1 to 2. The barrier runs from the Fermi level to the oxide's conduction edge. The bands' shift fades towards a far electrode because the two are shorted. The barrier's shift follows that of the bands back to the nearer interface, and a positive one raises the electrode's effective work function. A peak is one in the density of Kohn–Sham states on the oxide's atoms near the defect, between −5 and +2.8 eV, and isn't a charge transition level. An orbital of both spins that lay wholly on those atoms would count as two states.", "the_site_in_the_clean_stack_in_r²SCAN": [{"atom": "O85", "bonds_angstrom": ["Hf 2.05", "Pt 2.14", "Hf 2.18"], "bader_charge": -1.18}], "formation_energy_eV": {"HSE06": 1.35, "LAK": 1.81, "r²SCAN": 1.5, "PBEsol": 1.3}, "electron_barrier_of_the_clean_interface_eV": {"HSE06": 2.74, "LAK": 2.38, "r²SCAN": 2.26, "PBEsol": 1.93}, "shift_of_that_barrier_eV": {"HSE06": -0.26, "LAK": -0.24, "r²SCAN": -0.24, "PBEsol": -0.22}, "agreement_of_the_functionals": {"formation_energy": "the same sign in all, with a spread of 0.51 eV, or 34% of its mean size", "shift_of_the_barrier": "the same sign in all, with a spread of 0.04 eV, or 17% of its mean size"}, "relaxed_structure": {"r²SCAN": {"bonds_angstrom": {"Cl249": {"Pt73": 2.4, "Hf93": 2.59, "Hf92": 2.69, "Hf94": 3.0}}, "new_bonds_between_host_atoms_angstrom": {"Pt67–Hf92": 3.33}, "broken_bonds_angstrom": {"Hf89–O111": 3.04}, "largest_move_of_a_host_atom_angstrom": {"within 5 Å": 0.37, "beyond": 0.17}, "near_atoms_angstrom": {"Cl249": [0.0, 0.0, 0.0], "Pt73": [-0.11, -0.73, -2.28], "Hf93": [-0.03, -2.38, 1.04], "Hf92": [-1.87, 1.87, 0.51], "O109": [-0.27, -1.09, 2.56], "O103": [-0.3, 1.93, 2.09], "O100": [-2.5, 0.22, 1.6], "Hf94": [1.52, 2.43, 0.88], "Pt74": [1.39, 1.71, -2.07], "O107": [2.02, 0.84, 2.12], "Pt70": [-1.48, 1.65, -2.23], "O81": [-1.62, -2.73, -0.21], "O97": [1.99, -2.13, 1.56], "Pt77": [2.6, -0.73, -2.09], "O82": [-0.23, 3.42, 0.08], "Hf119": [0.54, 0.53, 3.56], "Hf89": [3.43, -1.35, 0.33]}}}, "electrons": {"HSE06": {"oxide_edges_nearest_the_defect_in_the_clean_stack_eV": {"valence": -2.94, "conduction": 2.74}, "those_edges_as_the_layer_of_defects_shifts_them_eV": {"valence": -3.15, "conduction": 2.54}, "peaks_that_it_adds_in_that_gap": "none found", "bader_electrons_gained_by_the_electrode": 0.38, "bader_charges": {"Cl249": -0.62, "Pt73": 0.03, "Hf93": 2.63, "Hf92": 2.61, "Hf94": 2.66}, "their_changes_from_the_clean_stack": {"Pt73": -0.12, "Hf93": -0.06, "Hf92": -0.06, "Hf94": 0.02}, "shift_of_the_oxide's_bands_eV_by_distance_from_that_interface": {"5 Å": -0.2, "8 Å": -0.17, "11 Å": -0.12, "14 Å": -0.07, "17 Å": -0.04}}, "LAK": {"oxide_edges_nearest_the_defect_in_the_clean_stack_eV": {"valence": -2.42, "conduction": 2.38}, "those_edges_as_the_layer_of_defects_shifts_them_eV": {"valence": -2.61, "conduction": 2.2}, "peaks_that_it_adds_in_that_gap": "none found", "bader_electrons_gained_by_the_electrode": 0.38, "bader_charges": {"Cl249": -0.66, "Pt73": 0.04, "Hf93": 2.64, "Hf92": 2.62, "Hf94": 2.66}, "their_changes_from_the_clean_stack": {"Pt73": -0.12, "Hf93": -0.04, "Hf92": -0.05, "Hf94": 0.02}, "shift_of_the_oxide's_bands_eV_by_distance_from_that_interface": {"5 Å": -0.18, "8 Å": -0.15, "11 Å": -0.11, "14 Å": -0.07, "17 Å": -0.03}}, "r²SCAN": {"oxide_edges_nearest_the_defect_in_the_clean_stack_eV": {"valence": -2.33, "conduction": 2.26}, "those_edges_as_the_layer_of_defects_shifts_them_eV": {"valence": -2.51, "conduction": 2.07}, "peaks_that_it_adds_in_that_gap": "none found", "bader_electrons_gained_by_the_electrode": 0.37, "bader_charges": {"Cl249": -0.62, "Pt73": 0.04, "Hf93": 2.58, "Hf92": 2.56, "Hf94": 2.61}, "their_changes_from_the_clean_stack": {"Pt73": -0.11, "Hf93": -0.05, "Hf92": -0.06, "Hf94": 0.02}, "spin_on_the_near_atoms_muB": 0.0, "shift_of_the_oxide's_bands_eV_by_distance_from_that_interface": {"5 Å": -0.18, "8 Å": -0.15, "11 Å": -0.11, "14 Å": -0.07, "17 Å": -0.04}}, "PBEsol": {"oxide_edges_nearest_the_defect_in_the_clean_stack_eV": {"valence": -2.05, "conduction": 1.93}, "those_edges_as_the_layer_of_defects_shifts_them_eV": {"valence": -2.22, "conduction": 1.76}, "peaks_that_it_adds_in_that_gap": "none found", "bader_electrons_gained_by_the_electrode": 0.34, "bader_charges": {"Cl249": -0.58, "Pt73": 0.03, "Hf93": 2.46, "Hf92": 2.44, "Hf94": 2.49}, "their_changes_from_the_clean_stack": {"Pt73": -0.1, "Hf93": -0.06, "Hf92": -0.06, "Hf94": 0.02}, "spin_on_the_near_atoms_muB": 0.0, "shift_of_the_oxide's_bands_eV_by_distance_from_that_interface": {"5 Å": -0.16, "8 Å": -0.14, "11 Å": -0.1, "14 Å": -0.06, "17 Å": -0.03}}}, "run_times": ["search of the defect's forms with the learned potential PET-MAD (248 atoms): 148 s on 16 vCPUs (AMD EPYC).", "relaxation with r²SCAN, 4 runs (248 atoms): 144 to 928 s each on 16 vCPUs (AMD EPYC, Intel Xeon, Intel Xeon 6975P-C).", "single point with r²SCAN, 4 runs (248 atoms): 320 to 2,572 s each on 32 vCPUs (AMD EPYC, AMD EPYC 9755).", "relaxations with a learned potential, and not DFT (248 atoms): 7 s on one shared H100.", "single point with HSE06, 2 runs (248 atoms): 98 to 614 s each on one H200.", "single point with HSE06 (248 atoms): 3,089 s on 60 vCPUs (AMD EPYC).", "single point with LAK (248 atoms): 2,996 s on 32 vCPUs (AMD EPYC).", "single point with LAK, 2 runs (248 atoms): 590 to 1,164 s each on 16 vCPUs (AMD EPYC, Intel Xeon 6975P-C).", "single point with PBEsol, 2 runs (248 atoms): 451 to 1,342 s each on 32 vCPUs (AMD EPYC, AMD EPYC 9755)."]}